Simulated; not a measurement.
{"formula": "BaHgSe2", "space_group": "Pmc2_1", "property": "relaxed structure and ground state", "method": {"name": "B3LYP", "program": "dft", "in_general": "The crystal is relaxed with density functional theory in a plane-wave PAW code, using B3LYP, a hybrid functional that was fitted to molecules, with a fifth of exact exchange, with spin. DFT starts from a learned potential's guess (PET-MAD or PET-OMat) where that lies near the starting structure, and from the starting structure too where the guess goes far. A few collinear magnetic orders are tried wherever a moment survives, and the relaxation keeps the starting symmetry unless such an order lowers it. All this is at 0 K, for perfectly ordered crystals, without zero-point energy, spin–orbit coupling, a Hubbard U or long-range dispersion forces. Here r²SCAN relaxes each crystal first and searches its magnetic orders. B3LYP then relaxes it again on a coarser k-mesh, and its energy is corrected to the usual mesh by the change that r²SCAN shows between the two. In HSE06, where we tested it, that leaves an error of about 2 meV per atom in an insulator, and up to 20 in a metal. Where both functionals give a crystal no moments and a gap of over 0.15 eV, and r²SCAN shows that the coarser mesh displaces its structure, that is corrected in the same way."}, "values": {"volume_Å3_per_atom": 33.94, "density_g_per_cm3": 6.07, "formation_energy_eV_per_atom": -1.311, "band_gap_eV": 1.94, "least_direct_gap_eV": 1.98, "magnetic_order": "none"}, "structure": {"cell": {"a": 4.478, "b": 15.433, "c": 7.857}, "sites": [["Ba", "2a", 0, 0.1004, 0], ["Ba", "2a", 0, 0.3889, 0.3317], ["Hg", "2b", 0.5, 0.1432, 0.5031], ["Hg", "2b", 0.5, 0.3539, 0.846], ["Se", "2a", 0, 0.2221, 0.617], ["Se", "2b", 0.5, 0.0181, 0.2793], ["Se", "2b", 0.5, 0.2631, 0.109], ["Se", "2b", 0.5, 0.4689, 0.6218]], "relaxed_in": "B3LYP", "starting_structure": "a measured one from the Crystallography Open Database", "before_relaxation": {"space_group": "Pmc2_1", "cell": {"a": 4.358, "b": 14.881, "c": 7.59}, "sites": [["Ba", "2a", 0, 0.1017, 0], ["Ba", "2a", 0, 0.3917, 0.322], ["Hg", "2b", 0.5, 0.1423, 0.5058], ["Hg", "2b", 0.5, 0.3504, 0.8371], ["Se", "2a", 0, 0.2247, 0.6183], ["Se", "2b", 0.5, 0.0166, 0.2766], ["Se", "2b", 0.5, 0.2608, 0.1106], ["Se", "2b", 0.5, 0.4703, 0.612]]}}, "measured": ["Measured at 153 K: a = 4.358 Å, b = 14.881 Å and c = 7.590 Å (Li et al., Journal of the American Chemical Society, 2016; COD 4125072). The relaxed volume is 10.3% larger. In the measured cell, the relaxed fractional coordinates put every atom within 0.07 Å of its measured place."], "notes_on_the_results": {"notes": ["Relaxed BaHgSe₂: space group Pmc2_1, 16 atoms in the primitive cell, 33.94 Å³ per atom, 6.07 g/cm³", "Neighbours: Ba1 has 7 Se at 3.37 to 3.55 Å. Ba2 has 7 Se at 3.41 to 3.54 Å. Hg1 has 4 Se (1 at 2.61, 2 at 2.70 and 1 at 3.30 Å) [HgSe₃ trigonal plane; 1 more Se at 3.61 Å]. Hg2 has 2 Se at 2.50 Å (169° apart) [3 more Se at 3.49 to 3.52 Å]. Se1 has 2 Hg at 2.70 Å (112° apart) and 2 Ba at 3.41 and 3.55 Å. Se2 has 2 Hg at 2.61 and 3.30 Å and 4 Ba (2 at 3.37 and 2 at 3.38 Å). Se3 and Se4 have 1 Hg at 2.50 Å and 4 Ba at 3.42 to 3.54 Å.", "Formation energy: −1.311 eV per atom, from bcc Ba (space group Im-3m), solid Hg (space group R-3m) and trigonal Se (space group P3_121).", "Magnetism: no moments.", "r²SCAN had relaxed the crystal to 31.80 Å³ per atom.", "Band gap (B3LYP): 1.94 eV, indirect, from a point near k = (0.06, 0, 0) to the zone-boundary point k = (0, 0.5, 0). At their nearest, the two edges' k-points lie 0.22 Å⁻¹ apart. The least direct gap is 1.98 eV, at the zone-boundary point k = (0, 0.5, 0). On this structure r²SCAN's gap is 1.23 eV, and its least direct gap is 1.26 eV. Here k is in the reciprocal axes of the conventional cell."]}, "run_times": {"this_calculation": ["r²SCAN single point, 4 runs (16 atoms): from 24 s (18 k-points) to 2.0 min (96 k-points) on 4 vCPUs, summing to 3.9 min.", "r²SCAN relaxation (16 atoms, 24 k-points, 6 steps): 12 s on 16 vCPUs (AMD EPYC).", "B3LYP relaxation (16 atoms, 18 k-points, 6 steps): 90 s on 16 vCPUs (AMD EPYC).", "r²SCAN single point with band energies (16 atoms, 16 k-points, bands at 30 k-points): 43 s on 16 vCPUs (Intel Xeon).", "r²SCAN single point with band energies, 2 runs (16 atoms, 16 k-points): 25 s (bands at 7 k-points) and 32 s (bands at 8 k-points) on 4 vCPUs (AMD EPYC).", "B3LYP single point with band energies (16 atoms, 30 k-points, bands at 2 k-points): 53 s on 32 vCPUs (AMD EPYC).", "Together these used 86 vCPU-minutes."]}}